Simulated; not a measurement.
{"formula": "CaAl4O7", "space_group": "C2/c", "property": "large polarons", "method": {"name": "r²SCAN, by Fröhlich's model and Feynman's solution of it, from the band masses, the Born charges and the vibrations at Γ", "program": "dft", "known_error": "In our tests on six simple semiconductors and halides, the electrons' coupling lay within 20% of the value that follows from measurements in five (listed by Devreese, arXiv:cond-mat/0004497) and was half of it in CuCl (whose measured phonon we took from memory), and holes, edges of d or f bands and compounds of Pb, Bi or Po weren't tested."}, "notes": ["Masses are in electron masses, at the polar phonons' energy from each band edge, and α is the Fröhlich coupling. The model leaves out short-range forces, which can trap a carrier whatever its α.", "The remaining notes are on the crystal's structure and ground state.", "The gap in r²SCAN is typically 20 to 30% too narrow, by our tests."], "structure": {"cell": {"a": 12.856, "b": 8.875, "c": 5.449, "beta": 106.51}, "sites": [["Ca", "4e", 0, 0.1937, 0.25], ["Al", "8f", 0.1204, 0.4405, 0.7443], ["Al", "8f", 0.1632, 0.0861, 0.8038], ["O", "4e", 0, 0.468, 0.25], ["O", "8f", 0.1153, 0.0533, 0.0689], ["O", "8f", 0.1185, 0.2549, 0.6488], ["O", "8f", 0.1929, 0.4435, 0.0809]], "relaxed_in": "r²SCAN", "starting_structure": "a measured one from the Crystallography Open Database"}, "values": {"electron_frohlich_coupling": 2.56, "electron_polaron_binding_meV": 169, "electron_polaron_mass_m_e": 0.74, "hole_frohlich_coupling": 6.99, "hole_polaron_binding_meV": null, "hole_polaron_mass_m_e": null, "mean_longitudinal_polar_phonon_meV": 64}, "ground_state": {"method": "r²SCAN", "program": "dft", "energy_above_hull_meV_per_atom": 2, "magnetic_order": "none"}, "notes_on_the_results": {"notes": ["ε∞ is 2.68 and ε₀ is 8.65, and 1/ε∞ − 1/ε₀, as a mean over directions, is 0.251. The longitudinal polar modes that screen most lie between 25 and 122 meV. One mean stands for them only roughly.", "Electrons, at Γ: the conductivity mass is 0.44, and α uses ⟨√m⟩² = 0.44. Summed over the polar modes, α is 2.56, and with a mean phonon of 64 meV the length √(ħ/2mω) is 11.7 Å. The polaron is bound by 169 meV, and its mass is 0.74.", "Holes, at Γ: the conductivity mass is 2.1, and α uses ⟨√m⟩² = 3.5. Summed over the polar modes, α is 6.99, and with a mean phonon of 65 meV the length √(ħ/2mω) is 4.1 Å. The polaron is bound by 523 meV, and its mass is 110. With the band's anisotropy, the coupling adds to the polaron's mass, to first order, as α = 12.29 would in a round band. By direction and band, the masses run from about 0.63 to 20 or more, so one mass stands for them only roughly. The polaron's binding and mass count as no value, since so strongly coupled a carrier may well trap itself and hop, which a large polaron's model doesn't describe. Many carriers would lie further from the edge than the band was followed, so the conductivity mass and the polaron's mass are rough.", "Each band within 0.12 eV of an edge is calculated out to 0.4 Å⁻¹ from it, and interpolated smoothly between the calculated directions. The conductivity mass is from the carriers' mean squared speed in those bands, by Boltzmann's weights. Their kT is set to two fifths of the phonons' energy, so that a parabolic band's current would be carried at that energy.", "For the coupling and the range of masses, a band is taken as a parabola in each direction, which understates α and the polaron's mass where it flattens further out. Where it doesn't reach the phonons' energy, the parabola is fitted where it comes nearest to that, and is rough. In the coupling, a split-off band counts by its Boltzmann factor at 300 K, or is left out if it's over 0.04 eV away and flat in some direction. A polaron's mass is the conductivity mass times the factor that Feynman's whole solution gives for the ellipsoid that best fits its band."]}, "run_times": {"this_property": ["r²SCAN DFPT Γ-point phonons, permittivity and Born charges with their ground state (24 atoms, 36 k-points): 4.7 min on 16 vCPUs (AMD EPYC).", "r²SCAN single point with band energies (24 atoms, 36 k-points, bands at 105 k-points): 12 s on 16 vCPUs (AMD EPYC).", "Together these used 78 vCPU-minutes."]}}